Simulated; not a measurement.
{"formula": "Tl4HgPu3O12", "space_group": "Im-3m", "property": "refractive index and optical absorption", "method": {"name": "r²SCAN by independent particles, moved to HSE06's gap, without excitons, local fields, phonons or spin–orbit coupling", "program": "dft"}, "notes": ["The remaining notes are on the crystal's structure and ground state.", "A partly filled 5f shell has several states in r²SCAN, and a calculation can end in one that is up to 0.1 eV per atom above the lowest, with another gap and another ranking of the magnetic orders.", "r²SCAN puts the filled 5f levels of plutonium too high and the empty ones too low, so the real gap may be much wider than r²SCAN's, as it was by 1.5 to 2 eV in our tests of three dioxides.", "With spin–orbit coupling a gap in r²SCAN is usually too narrow, so it needn't be nearer the real one than the gap without.", "r²SCAN can choose the wrong magnetic order, or give one to a crystal that really has none."], "caution": "Some of these results are doubtful; see the notes after them.", "structure": {"cell": {"a": 8.601}, "sites": [["Tl", "8c", 0.25, 0.25, 0.25], ["Hg", "2a", 0, 0, 0], ["Pu", "6b", 0, 0.5, 0.5], ["O", "12d", 0.25, 0, 0.5], ["O", "12e", 0.2775, 0, 0]], "relaxed_in": "r²SCAN", "starting_structure": "a calculated one from the Alexandria database"}, "values": {"refractive_index_at_589_nm": null, "onset_of_direct_absorption_at_1_per_μm_eV": null}, "ground_state": {"method": "r²SCAN", "program": "dft", "energy_above_hull_meV_per_atom": 120, "magnetic_order": "ferromagnetic"}, "notes_on_the_results": {"notes": ["The unshifted direct gap is under 0.15 eV. The dipoles grow as one over that gap, and a shift doesn't shrink them, so the absorption near the edge can be far too high. So none of the figures in these notes is given as a value.", "Optical spectrum by independent particles, in the DFT code with r²SCAN, without excitons, local fields, phonons or spin–orbit coupling. Every transition is moved up by 1.32 eV, which makes the least direct gap 1.43 eV, as in HSE06. The band gap in HSE06 is 1.33 eV, and without phonons nothing is absorbed between the two. The calculated cell is nearly 4 copies of a smaller one, whose bands it folds together, so the least direct gap here may be an indirect gap of that smaller cell.", "The transition across r²SCAN's least direct gap, at P in this cell's folded zone, is forbidden or nearly so: its Kane energy 2|p|²/m is under 0.01 eV. The first one at that point whose mean Kane energy is 1 eV or more lies 2.93 eV higher.", "Averaged over polarisations, absorption reaches 1 per μm (10⁴ cm⁻¹) at 1.87 eV, which is 0.54 eV above the band gap of 1.33 eV, and 10 per μm at 1.93 eV. At 589 nm (2.10 eV) it is 28 per μm. Direct absorption that is under 1 per μm, but can still matter in a thick piece, begins at the least direct gap of 1.43 eV.", "Up to 8 eV, the mean ε₂, smoothed by 0.1 eV, has peaks of 6.5 at 2.1 eV and 7.8 at 6.2 eV.", "With the ions held, the mean permittivity is 7.04 in the static limit, for a long-wave index of 2.65. At 589 nm the refractive index is 2.84. That photon's energy lies above the direct gap, so the index there is the real part of a complex one, and can change fast with the wavelength. The index doesn't rise from 656 nm to 486, where it is 3.69 and 1.78, so it has no Abbe number.", "Sunlight (AM1.5G) offers 35.2 mA/cm² above the band gap of 1.33 eV, of which a film 500 nm thick on a mirror, with no reflection at its front, absorbs 17.9 by direct transitions. With only the radiative loss of a perfect absorber with that gap, the film's efficiency would be 16.8%.", "The shift exceeds the gap that it corrects, so the strength of the absorption near the edge is uncertain. In a magnet one shift for all transitions is crude, and those within an ion's own shell, which colour many such crystals, are missing. With Tl and Pu, spin–orbit coupling could lower the edge by anything from almost nothing to about 1.2 eV, and no value from this spectrum is corrected for that. If p, d or f levels of Tl, Hg and Pu form a band edge, spin–orbit coupling mixes them, which can brighten a weak or forbidden transition, though not one that parity forbids. r²SCAN misplaces the f levels of Pu, so the transitions from or to them are unreliable.", "The remaining notes are on the crystal's structure and ground state.", "The ground state's moments on plutonium are the spins alone, without the orbital moments that spin–orbit coupling brings. The real moments on plutonium, and their order, may be quite different, or they may vanish.", "The gap depends on the magnetic order: on the k-points of the final runs in r²SCAN, an order with opposed spins at +3.9 meV per Pu has a gap about 0.5 eV wider than the given order's."], "on_the_method": {"known_error": "Our tests don't cover a spectrum that fails its checks."}}, "run_times": {"this_property": ["HSE06 single point with band energies, 2 runs (20 atoms, 3×3×3 k-mesh, bands at 3 k-points, spin-polarised): 2.5 to 2.9 min each on 16 vCPUs (Intel Xeon).", "PBEsol+U single point, 2 runs (20 atoms, 2×2×2 k-mesh, spin-polarised): 15 to 22 s each on 4 vCPUs (Intel Xeon).", "PBEsol+U search for the lowest filling of the orbitals (20 atoms, 2×2×2 k-mesh, spin-polarised, light settings): 3.9 min on 4 vCPUs (Intel Xeon).", "r²SCAN single point with independent-particle optics, 2 runs (20 atoms, 108 k-points, spin-polarised): 1.8 min (1 k-point for the optics, 60 empty bands) and 20 min (102 empty bands, k·p interpolation between the k-points) on 4 vCPUs (Intel Xeon).", "Together these used 3.2 vCPU-hours."]}}